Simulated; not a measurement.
{"formula": "CaAgAsO4", "space_group": "Cmcm", "property": "elastic stiffness", "method": {"name": "r²SCAN, from the stresses under strains of about 1% with the atoms relaxed, at 0 K", "program": "dft", "known_error": "In our tests of r²SCAN on semiconductors and insulators without moments, the bulk modulus was typically 6% from the measured one (167 crystals), and the shear modulus 4%, mostly too high (57)."}, "notes": ["The constants are the independent ones, in Voigt's notation, with x along a and y in the plane of a and b.", "The first three moduli are a polycrystal's, as Hill's means of Reuss's and Voigt's bounds, and they give the sound speeds and the Debye temperature. The hydrostatic bulk modulus is a single crystal's, in the limit of zero pressure. The minimum conductivity is Cahill's estimate of what vibrations alone would carry in the same solid fully disordered, at high temperature, and isn't the crystal's.", "An elastically stable crystal can still have unstable vibrations.", "The remaining notes are on the crystal's structure and ground state.", "r²SCAN puts Cu's and Ag's filled d levels too high, so such a compound's gap is typically 0.8 to 1.5 eV too narrow, and can close."], "values": {"bulk_modulus_GPa": 96.2, "shear_modulus_GPa": 38.0, "young_modulus_GPa": 101, "poisson_ratio": 0.33, "elastically_stable": true, "elastic_constants_GPa": {"C11": 147, "C12": 51.5, "C13": 57.9, "C22": 174, "C23": 83.1, "C33": 169, "C44": 33.4, "C55": 36.6, "C66": 26.9}, "density_g_per_cm3": 4.91, "hydrostatic_bulk_modulus_GPa": 95.3, "bulk_modulus_bounds_GPa": [95.3, 97.2], "shear_modulus_bounds_GPa": [36.8, 39.2], "universal_anisotropy_index": 0.34, "bulk_over_shear_modulus": 2.53, "young_moduli_along_x_y_z_GPa": [123, 129, 121], "linear_compressibilities_along_x_y_z_per_TPa": [4.62, 3.03, 2.85], "longitudinal_sound_speed_km_per_s": 5.47, "transverse_sound_speed_km_per_s": 2.78, "mean_sound_speed_km_per_s": 3.12, "debye_temperature_K": 386, "minimum_lattice_thermal_conductivity_W_per_m_K": 1.1}, "structure": {"cell": {"a": 5.834, "b": 9.414, "c": 7.067}, "sites": [["Ag", "4c", 0, 0.3139, 0.25], ["Ca", "4a", 0, 0, 0], ["As", "4c", 0, 0.6531, 0.25], ["O", "8f", 0, 0.2415, 0.5581], ["O", "8g", 0.2337, 0.5437, 0.25]], "relaxed_in": "r²SCAN", "starting_structure": "a calculated one from the Materials Project"}, "ground_state": {"method": "r²SCAN", "program": "dft", "energy_above_hull_meV_per_atom": 0, "magnetic_order": "none"}, "run_times": {"this_property": ["r²SCAN relaxation in a fixed cell for the elastic constants, 7 runs (14 atoms, 96 k-points): from 17 s (2 steps) to 50 s (4 steps) on 4 vCPUs (Intel Xeon), summing to 3.4 min."]}}